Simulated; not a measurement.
{"formula": "LaMg3Ag4", "space_group": "R-3m", "property": "orbital make-up of the electronic states", "method": {"name": "r²SCAN, with Löwdin's projections of the states", "program": "our DFT code", "known_error": "In our tests on 61 crystals, our DFT code and VASP agreed within 0.05 eV on a centre and 1 point on a share nine times in ten, but another choice of orbitals often changes a share by 10 to 60% of itself, and typically moves a centre by 0.1 eV, or by 0.3 for an early metal's d and 0.7 for a metal's p."}, "notes": ["Our DFT code projects the states on free atoms' orbitals, made orthogonal by Löwdin's method, and our own script averages over energy, so counts and shares are approximate.", "A shell's centre is the mean energy of the middle 80% of its filled states, over all its element's atoms, and its marks are the means around their 10% and 90% points. Its count includes its share of the bonds, so a formally empty shell has one too.", "Energies are from the Fermi level, and states are counted down to −12 eV, or −17 for La 5d. A shell may have gaps between its marks, so its centre is a mean and needn't be a level. Weight in a distant band can pull a mark far out, and the centre too.", "Densities of states are of both spins, and are converged to about 5%, except beside narrow peaks and in dips. Those at the Fermi level are averaged over about 0.1 eV, so beside a steep edge they take in its tail.", "The d shell of La is wide enough to take in part of the neighbours' states, so its weight in the filled states and at the Fermi level can be too high.", "The f shell of La is empty in the free atom, so its count is mixed in from other states, and its weight in the filled states and at the Fermi level depends much on the projection."], "caution": "Some of these results are doubtful; see the notes after them.", "structure": {"cell": {"a": 4.698, "c": 26.891}, "sites": [["La", "3a", 0, 0, 0], ["Mg", "3b", 0, 0, 0.5], ["Mg", "6c", 0, 0, 0.2383], ["Ag", "6c", 0, 0, 0.1282], ["Ag", "6c", 0, 0, 0.3997]], "relaxed_in": "r²SCAN", "starting_structure": "a calculated one from the Alexandria database"}, "values": {"filled_shells": {"La 5d": {"electrons_per_atom": 2.4, "centre_eV": -1.58, "lower_mark_eV": -5.1, "upper_mark_eV": -0.1}, "La 4f": {"electrons_per_atom": 0.1, "centre_eV": -1.72, "lower_mark_eV": -5.3, "upper_mark_eV": -0.1}, "Ag 4d": {"electrons_per_atom": 9.8, "centre_eV": -5.23, "lower_mark_eV": -5.8, "upper_mark_eV": -4.6}}, "states_at_the_fermi_level_per_eV_per_atom": 0.62, "mean_states_per_eV_per_atom_in_ranges_from_the_fermi_level": {"−1.5 to 0 eV": 0.42, "−0.3 to 0 eV": 0.51, "0 to 0.3 eV": 0.56, "0 to 1.5 eV": 0.47}, "shares_at_the_fermi_level_percent": {"La 5d": 37, "Ag 4d": 3, "La 4f": 2, "the rest": 58}, "states_at_the_fermi_level_per_eV_per_atom_of_its_element": {"La 5d": 1.82, "La 4f": 0.11, "Ag 4d": 0.04}}, "ground_state": {"method": "r²SCAN", "program": "our DFT code", "energy_above_hull_meV_per_atom": 53, "magnetic_order": "none"}, "notes_on_the_results": {"notes": ["Within 1.5 eV of the Fermi level the density of states, per eV and atom and averaged over about 0.1 eV, is highest (0.62) at +0.05 eV. Within 1.5 eV of the Fermi level it is lowest (0.32) at the lower end of that range.", "The rest of the states lies in shells that aren't named, such as most elements' outer s, or in no orbital, as between the atoms. At the Fermi level it is so large that the named shells are a poor description. Most metals' empty p shells aren't projected on, so their neighbours' counts and shares take in part of that weight."]}, "run_times": {"this_property": ["Our DFT code, r²SCAN single point with density of states (8 atoms, 9×9×9 k-mesh, 16×16×16 k-mesh for the density of states): 29 s on 16 vCPUs (AMD EPYC)."]}}